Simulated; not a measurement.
{"formula": "BaNd2NiO5", "space_group": "Immm", "property": "lattice thermal conductivity", "of": {"temperature_K": 300}, "method": {"name": "the phonons' Boltzmann equation with three-phonon, four-phonon and isotope scattering but none by spins, and wave-like tunnelling between branches, on forces from r²SCAN+U", "program": "Our DFT code, phono3py 4.13 and FourPhonon 1.3, with our own scripts for the force constants", "known_error": "In our test of r²SCAN near 300 K on 7 crystals with such strongly damped phonons, it was typically a factor of 1.4 from the measured value, and mostly too low. None of those was a metal or a magnet, or held hydrogen."}, "notes": ["The conductivity is a mean over directions, for the perfect lattice as it is at 0 K, whether or not that survives to this temperature.", "The force constants were fitted to the forces in 66 randomly displaced supercells, with Born charges found by perturbation theory in our DFT code with PBEsol+U, on the crystal as relaxed in that, with a U of 6.2 eV on Ni.", "The strongest bonds set the cubic forces' share, which says little of a loosely held atom.", "The carriers' medians are weighted by the heat that each mode carries, and that of the free path needn't be the product of the other two. These medians follow whichever modes still carry the heat, so more scattering can raise them.", "The carriers' speed along a direction is only its part that way, and the figures that name no direction are of the mean.", "Branches are counted from the lowest at each wavevector.", "The phonons' mesh has 1,170 wavevectors, and a listed mode's share of the heat is that of all its equivalent wavevectors together. The modes nearest Γ also stand for the longer waves that the mesh misses, so their shares, and those of the lowest frequencies, depend on the mesh. The four-phonon rates are sampled at random, so the lifetime and share of a mode that is scattered mostly that way can be far off.", "Tunnelling between branches is in the conductivity, and is left out of the shares of the heat and of the medians.", "The 4f levels of Nd, which scatter phonons and hold heat in a real crystal, are left out.", "The heat capacity and the diffusivity too are the vibrations' alone.", "Wavevectors q are in the reciprocal axes of the conventional cell.", "Our tests of these vibrations against measurement had no crystal with a partly filled 4f shell in the core.", "The remaining notes are on the crystal's structure and ground state.", "Nd is calculated as trivalent, with its 4f electrons held in the core, so their moment and levels are left out. Its PAW file is pslibrary's, regenerated with an added f projector that was set by agreement with VASP.", "In our tests on oxides of divalent Mn or Ni, the gap in r²SCAN with a U was mostly too narrow, by up to 1.8 eV.", "r²SCAN+U can choose the wrong magnetic order, or give one to a crystal that really has none."], "caution": "Some of these results are doubtful; see the notes after them.", "structure": {"cell": {"a": 3.837, "b": 5.942, "c": 11.739}, "sites": [["Ba", "2a", 0, 0, 0], ["Nd", "4j", 0.5, 0, 0.2975], ["Ni", "2c", 0.5, 0.5, 0], ["O", "2d", 0.5, 0, 0.5], ["O", "8l", 0, 0.2415, 0.3558]], "relaxed_in": "r²SCAN+U (U = 2.4 eV on Ni)", "starting_structure": "a measured one from the Crystallography Open Database"}, "values": {"conductivity_W_per_m_K": 2.1, "conductivity_by_axis_W_per_m_K": {"a": 3.0, "b": 1.9, "c": 1.4}, "isotopically_pure_conductivity_W_per_m_K": 2.1, "conductivity_in_100_nm_grains_W_per_m_K": 1.9, "conductivity_by_axis_within_one_100_nm_grain_W_per_m_K": {"a": 2.6, "b": 1.7, "c": 1.3}, "frequency_below_which_heat_is_carried_in_100_nm_grains_cm-1": {"50%": 91, "90%": 307}, "percent_of_heat_by_the_lowest_three_branches_in_100_nm_grains": 41, "lattice_thermal_diffusivity_mm2_per_s": 0.89, "isochoric_heat_capacity_MJ_per_m3_K": 2.37, "heat_carriers": {"median_free_path_nm": 4.2, "median_speed_km_per_s": 2.5, "median_lifetime_ps": 1.8, "percent_of_heat_capacity_that_carries_half_the_heat": 3.4}, "heat_carriers_along_the_best_direction": {"median_speed_km_per_s": 2.2, "median_lifetime_ps": 1.8, "percent_of_heat_capacity_that_carries_half_the_heat": 2.1}, "heat_carriers_along_the_worst_direction": {"median_speed_km_per_s": 1.7, "median_lifetime_ps": 2.1, "percent_of_heat_capacity_that_carries_half_the_heat": 0.81}, "frequency_below_which_heat_is_carried_cm-1": {"50%": 71, "90%": 293}, "percent_of_heat_by_frequency_cm-1": {"0 to 50": 36, "50 to 100": 22, "100 to 150": 15, "150 to 200": 7, "200 to 250": 6, "250 to 300": 6, "300 to 350": 3, "350 to 400": 2, "over 400": 4}, "percent_of_heat_by_branch": {"1": 15, "2": 21, "3": 9, "4": 11, "5": 3, "6": 4, "7 to 27": 37}, "modes_that_carry_the_most_heat": [{"branch": 2, "at": "q = (1/13, 0, 0)", "equivalent_wavevectors": 2, "frequency_cm-1": 23, "speed_km_per_s": 3.3, "lifetime_ps": 68, "percent_of_heat": 4.9}, {"branch": 4, "at": "q = (0, 1/9, 0)", "equivalent_wavevectors": 2, "frequency_cm-1": 36, "speed_km_per_s": 5.6, "lifetime_ps": 15, "percent_of_heat": 2.9}, {"branch": 4, "at": "q = (0, 0, 1/5)", "equivalent_wavevectors": 2, "frequency_cm-1": 33, "speed_km_per_s": 5.7, "lifetime_ps": 16, "percent_of_heat": 2.6}, {"branch": 3, "at": "q = (1/13, 0, 0)", "equivalent_wavevectors": 2, "frequency_cm-1": 39, "speed_km_per_s": 5.3, "lifetime_ps": 9.4, "percent_of_heat": 1.7}, {"branch": 1, "at": "q = (1/13, 0, 0)", "equivalent_wavevectors": 2, "frequency_cm-1": 16, "speed_km_per_s": 2.3, "lifetime_ps": 40, "percent_of_heat": 1.4}, {"branch": 1, "at": "q = (1/13, 0, 1/5)", "equivalent_wavevectors": 4, "frequency_cm-1": 21, "speed_km_per_s": 2.4, "lifetime_ps": 20, "percent_of_heat": 1.1}, {"branch": 2, "at": "q = (1/13, 1/9, 1/5)", "equivalent_wavevectors": 8, "frequency_cm-1": 35, "speed_km_per_s": 2.8, "lifetime_ps": 7.1, "percent_of_heat": 1.0}, {"branch": 2, "at": "q = (1/13, 1/9, 0)", "equivalent_wavevectors": 4, "frequency_cm-1": 32, "speed_km_per_s": 3.0, "lifetime_ps": 8.5, "percent_of_heat": 0.8}], "heat_capacity_weighted_anharmonic_linewidth_percent_of_frequency": 7.1, "that_linewidth_without_four_phonon_scattering_percent": 4.3, "cubic_forces_at_classical_thermal_displacements_percent_of_harmonic": 15, "four_phonon_percent_of_heat_carrying_phonons_scattering": 21, "tunnelling_percent_of_conductivity": 19}, "ground_state": {"method": "r²SCAN+U", "program": "our DFT code", "energy_above_hull_meV_per_atom": 0, "magnetic_order_without_4f_moments": "antiferromagnetic"}, "notes_on_the_results": {"notes": ["The forces are those of the antiferromagnetic state that was calculated, at 0 K. Its spins then have less symmetry than the crystal, so the fit averages the force constants over their domains, and misses the harmonic forces by 0.7%. Heat that the spins carry is left out, and so is their scattering of phonons. That scattering would lower the lattice's part, above all where the spins are disordered. In our test at 300 K, MnF₂, MnO and MnTe, and NiO and Fe₂O₃ with a U, came out at 0.7 to 1.4 times their measured conductivities, but Cr₂O₃ at 3.4 times.", "The conductivity would be 36% higher without four-phonon scattering, and 2% lower in the relaxation-time approximation.", "Our own correction for the longest sound waves, which phono3py's mesh samples poorly, gives 7% of the conductivity.", "The grains' walls are taken to scatter every phonon. The conductivity in grains includes 0.41 W/(m K) of tunnelling, which was calculated again with the walls' scattering added to the modes' widths. The values by axis within one grain include tunnelling.", "Tunnelling isn't calculated again for the mean values without four-phonon scattering and with one isotope of each element, but is held at 0.41 W/(m K).", "By the fitted force constants, the lowest optical mode at Γ is 25 cm⁻¹, moving the atoms mostly along a, with 75% of its kinetic energy on Ba and 17% on Nd; and the lowest mode of the waves that double the cell, at the zone-boundary point q = (0, 0, 1), is 18 cm⁻¹, moving the atoms mostly along a, with 99% of its kinetic energy on Ba. Under 40 cm⁻¹ the fit can be off by tens of cm⁻¹, and can hide a weak instability. A mode can be low because its atoms are heavy, so these shares needn't show which atom is held most loosely.", "At 300 K its phonons are strongly damped. Heat then also shifts their frequencies, which is left out, and can change the value by a third or more.", "A separate calculation of its harmonic spectrum, by frozen waves, found no imaginary mode at its own wavevectors."]}, "run_times": {"this_property": ["Drawing of randomly displaced supercells: 1 s on 4 vCPUs (AMD EPYC).", "Our DFT code, r²SCAN+U single point, 70 runs (spin-polarised): from 9 s (54 atoms, 4 k-points) to 50 s (90 atoms, 2×2×2 k-mesh) on 16 vCPUs (AMD EPYC), summing to 28 min.", "Our DFT code, PBEsol+U single point (18 atoms, 32 k-points, spin-polarised): 19 s on 4 vCPUs (AMD EPYC).", "Our DFT code, PBEsol+U single point (18 atoms, 160 k-points, spin-polarised): 20 s on 16 vCPUs (AMD EPYC).", "Our DFT code, PBEsol+U relaxation (18 atoms, 32 k-points, spin-polarised, 5 steps): 31 s on 16 vCPUs (AMD EPYC).", "Our DFT code, PBEsol+U single point with band energies, 3 runs (18 atoms, 160 k-points, spin-polarised): from 23 s (bands at 40 k-points) to 27 s (bands at 69 k-points) on 16 vCPUs (AMD EPYC), summing to 74 s.", "Our DFT code, PBEsol+U DFPT permittivity and Born charges with their ground state (18 atoms, 63 k-points, 192-point k-mesh for the field's response in a reduced basis, spin-polarised): 4.1 min on 16 vCPUs (AMD EPYC).", "phono3py and FourPhonon, phonon Boltzmann transport with three-phonon scattering and randomly sampled four-phonon processes, after a fit of force constants to given forces (9 atoms, 1,170 three-phonon q-points): 3.7 min on 16 vCPUs (AMD EPYC).", "Together these used 10 vCPU-hours."]}}